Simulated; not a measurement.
{"formula": "LiBiPd2O4", "space_group": "P4/nmm", "property": "elastic stiffness", "method": {"name": "r²SCAN, from the stresses under strains of about 1% with the atoms relaxed, at 0 K", "program": "dft", "known_error": "In our tests of r²SCAN on semiconductors and insulators without moments, the bulk modulus was typically 6% from the measured one (167 crystals), and the shear modulus 4%, mostly too high (57)."}, "notes": ["The constants are the independent ones, in Voigt's notation, with x along a and y in the plane of a and b.", "The first three moduli are a polycrystal's, as Hill's means of Reuss's and Voigt's bounds, and they give the sound speeds and the Debye temperature. The hydrostatic bulk modulus is a single crystal's, in the limit of zero pressure. The minimum conductivity is Cahill's estimate of what vibrations alone would carry in the same solid fully disordered, at high temperature, and isn't the crystal's.", "An elastically stable crystal can still have unstable vibrations.", "The values leave out spin–orbit coupling."], "caution": "The crystal's structure or ground state is in some doubt; see the notes after the results.", "values": {"bulk_modulus_GPa": 84.3, "shear_modulus_GPa": 31.0, "young_modulus_GPa": 82.8, "poisson_ratio": 0.34, "elastically_stable": true, "elastic_constants_GPa": {"C11": 127, "C12": 88.4, "C13": 66.3, "C33": 89.7, "C44": 38.0, "C66": 50.0}, "density_g_per_cm3": 7.86, "hydrostatic_bulk_modulus_GPa": 81.3, "bulk_modulus_bounds_GPa": [81.3, 87.3], "shear_modulus_bounds_GPa": [28.6, 33.4], "universal_anisotropy_index": 0.9, "bulk_over_shear_modulus": 2.72, "young_moduli_along_x_y_z_GPa": [57.8, 57.8, 48.8], "linear_compressibilities_along_x_y_z_per_TPa": [2.23, 2.23, 7.86], "longitudinal_sound_speed_km_per_s": 4.0, "transverse_sound_speed_km_per_s": 1.99, "mean_sound_speed_km_per_s": 2.23, "debye_temperature_K": 282, "minimum_lattice_thermal_conductivity_W_per_m_K": 0.8}, "structure": {"origin_choice": 2, "cell": {"a": 6.906, "c": 4.364}, "sites": [["Li", "2a", 0.75, 0.25, 0], ["Bi", "2c", 0.25, 0.25, -0.0103], ["Pd", "4e", 0, 0, 0.5], ["O", "8i", 0.25, 0.5239, 0.2622]], "relaxed_in": "r²SCAN", "starting_structure": "a measured one from the Crystallography Open Database"}, "ground_state": {"method": "r²SCAN", "program": "dft", "energy_above_hull_meV_per_atom": 0, "magnetic_order": "none"}, "notes_on_the_results": {"notes": ["The remaining notes are on the crystal's structure and ground state.", "In our tests on compounds of Rh, Ir, Pd, Pt or Au with oxygen or a halogen, so narrow a gap in r²SCAN was typically 45 to 65% narrower than HSE06's, which may itself be too wide."]}, "run_times": {"this_property": ["r²SCAN relaxation in a fixed cell for the elastic constants, 5 runs (16 atoms, 250 k-points): from 11 s (2 steps) to 26 s (4 steps) on 16 vCPUs (AMD EPYC), summing to 1.7 min."]}}